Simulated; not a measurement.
{"formula": "BaCdCl4", "space_group": "P4/nbm", "property": "Bader charges", "method": {"name": "r²SCAN+rVV10, with Bader's analysis of the density", "program": "our DFT code", "known_error": "In our tests on over 100 crystals, our DFT code's and VASP's mean charges of an element differed by 0.01 e in the median, and by about 0.3 e at most, in perchlorates, where our DFT code's match a calculation with all the electrons."}, "notes": ["A Bader charge is not an oxidation state: in a salt it's usually smaller, and in an alloy it also counts how the atoms share the space.", "Our own script averages the atoms' charges, and gives any maximum of the density on a bond between two like atoms of a non-metal or metalloid to those atoms.", "The remaining notes are on the crystal's structure and ground state.", "The gap of a halide in r²SCAN+rVV10 is typically 25 to 35% too narrow, by our tests."], "values": {"mean_charges_e": {"Ba": 1.63, "Cd": 1.22, "Cl": -0.71}, "mean_basin_volumes_Å3": {"Ba": 25.9, "Cd": 17.9, "Cl": 31.6}}, "structure": {"origin_choice": 2, "cell": {"a": 7.247, "c": 6.629}, "sites": [["Ba", "2a", 0.25, 0.25, 0], ["Cd", "2d", 0.75, 0.25, 0.5], ["Cl", "8m", 0.0648, 0.9352, 0.2545]], "relaxed_in": "r²SCAN+rVV10", "starting_structure": "a calculated one from the Alexandria database"}, "ground_state": {"method": "r²SCAN+rVV10", "program": "our DFT code", "energy_above_hull_meV_per_atom": 32, "magnetic_order": "none"}, "notes_on_the_results": {"notes": ["The basins leave out 2% of the cell, where the density is under 0.001 electrons per bohr³."]}, "run_times": {"this_property": ["Our DFT code, r²SCAN+rVV10 single point with Bader charges (12 atoms, 108 k-points): 37 s on 4 vCPUs (Intel Xeon)."]}}